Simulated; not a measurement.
{"formula": "Ba2ZnN2", "space_group": "I4/mmm", "property": "point defect", "of": {"defect": "C on N's site"}, "method": {"name": "r²SCAN supercell at one k-point, searched from several starting structures in PBEsol, relaxed in VASP, given its energies by single points in our DFT code, corrected for its size, and set against HSE06's band edges", "program": "VASP 6.6.1 for the supercells' structures, with our DFT code for their energies, our DFT code for the band edges and the permittivity, and pydefect 0.10.1 for the correction", "known_error": "Twenty-four acceptors' levels were 0.26 eV from measured ones on average, and mostly too deep; formation energies were 0.5 eV off for Schottky and Frenkel pairs, nearly all in halides, and a like calculation of neutral oxygen vacancies was 0.8 eV off. All those tests but the oxygen vacancies' had VASP's energies for the supercells, and not our DFT code's. The cells weren't relaxed again in our DFT code, which would usually change the energies only slightly. A capture's relaxation and emission peak are more sensitive to that."}, "notes": ["Charges from +1 to −1 were calculated, in a supercell of 60 atoms whose images lie 11.8 Å apart. There, at one mean-value k-point, away from Γ, VASP relaxed eight defect structures with PBEsol, and then, with r²SCAN, the best at each charge that the defect held. A relaxation stops, often at its first step in the second functional, once it is predicted to gain under 4 meV more in the first or 8 meV in the second, and that gain is counted. One that runs out of steps may have up to 50 meV left. The size correction (after Kumagai and Oba) uses a static permittivity of 23 to 32 by axis.", "N₂ is taken as no richer than at 1000 K and 1 bar, and all else is at 0 K.", "Each charge's spin was chosen at a k-point that splits degenerate levels, and in PBEsol unless another came close there, so a higher one may be the true one. Only the nearest neighbours are listed, so longer bonds may be left out."], "structure": {"cell": {"a": 4.175, "c": 12.904}, "sites": [["Ba", "4e", 0, 0, 0.3444], ["Zn", "2a", 0, 0, 0], ["N", "4e", 0, 0, 0.1409]], "relaxed_in": "r²SCAN", "starting_structure": "a measured one from the Crystallography Open Database"}, "values": {"host_band_gap_eV": 1.28, "stable_charges": null, "transition_levels": [{"charges": "+1/0", "above_valence_band_eV": null, "below_conduction_band_eV": null}, {"charges": "0/-1", "above_valence_band_eV": null, "below_conduction_band_eV": null}], "formation_energy_with_fermi_level_at_valence_band_top_eV": {"+1": null, "0": 3.35, "-1": 4.31}, "formation_energy_with_fermi_level_in_mid_gap_eV": null, "growth_for_these_energies": {"favours_the_defect": "most", "chemical_potentials_from_elements_at_0_K_eV": {"C": -1.31, "N": -1.03}, "in_equilibrium_with": ["solid Ba₁₂N₇ from our own calculations", "solid BaZn₅ from the Materials Project", "solid BaCN₂ from our own calculations"]}, "unpaired_electrons": {"+1": null, "0": 1, "-1": 0}, "capture_of_a_carrier": {"charge_before": -1, "captures": "hole", "zero_phonon_line_eV": 0.95, "relaxation_energy_eV": 0.37, "mean_phonon_energy_meV": 44, "huang_rhys_factor": 8.3, "classical_barrier_to_nonradiative_capture_eV": 0.24, "emission_peak_if_radiative_eV": 0.59, "emission_width_at_300_K_eV": 0.36}}, "ground_state": {"method": "r²SCAN", "program": "our DFT code", "energy_above_hull_meV_per_atom": 0, "magnetic_order": "none"}, "notes_on_the_results": {"notes": ["Aligned by the mean electrostatic potential, HSE06's valence-band top lies 0.47 eV below r²SCAN's, and its conduction-band bottom 0.14 eV above r²SCAN's, whose gap is 0.66 eV with the supercell's settings. Unless it is said below, a deep level stays put while those edges move, so its depth changes by that edge's shift.", "The formation energies and levels are from single points in our DFT code with r²SCAN, at the same k-point, on the structures that VASP relaxed: the perfect cell's and the defect's at charges of +1, 0 and −1. The elements' energies are our DFT code's too, as the chemical potentials are. The structures, the spins, the orbitals that decide which states count and the relaxation that follows a capture are VASP's. So are r²SCAN's own gap and band edges above.", "At a charge of −1, it has 1 Zn at 1.84 Å, where N had 1 Zn at 1.82 Å and 1 Ba at 2.63 Å (of which 1 Ba is now 2.83 Å away). At a charge of 0, with one unpaired electron and 57% of the atoms' spin on one C, it has 1 Zn at 1.87 Å and 1 Ba at 2.81 Å, where N had 1 Zn at 1.82 Å and 1 Ba at 2.63 Å. At a charge of +1, with two unpaired electrons and 53% of the atoms' spin on one C, it has 1 Zn at 1.87 Å, where N had 1 Zn at 1.82 Å and 1 Ba at 2.63 Å (of which 1 Ba is now 2.84 Å away).", "At a charge of −1 the defect can capture a hole from the valence-band top, which frees 0.95 eV. The atoms then move, by 2.6 amu^½ Å in mass-weighted distance, and give 0.37 eV to phonons, so the emission peaks at 0.59 eV. Of that relaxation, 0.21 eV is the correction for the cell's size, mostly for the ions' polarisation beyond it. The motion and its forces are only those within the cell. By the forces that set off that motion, the phonons' mean energy is 44 meV, and so the Huang–Rhys factor is 8.3. That makes the band 0.30 eV wide at half its height in the cold, and 0.36 eV at 300 K. The two states' parabolas cross 0.24 eV up, which is the classical barrier to capture without light. Any error in HSE06's gap passes into these energies. Stiff modes rule the phonons' mean energy, so the Huang–Rhys factor is a lower bound. In our tests in GaN, this method's emission peaks were 0.15 to 0.9 eV too low.", "With two or more holes, this defect may have a lower structure than the search found, since the atoms around it can then bond or move in more ways than were tried. So the values that this is likeliest to change aren't given, and the others are for the structures that were found.", "The remaining notes are on the crystal's structure and ground state.", "At its size, the gap in r²SCAN is typically 20 to 40% too narrow, by our tests, and can be under half the real one."]}, "run_times": {"this_property": ["Our DFT code, r²SCAN single point (5 atoms, 100 k-points): 3 s on 4 vCPUs (Intel Xeon 6975P-C).", "Our DFT code, HSE06 single point with band energies (5 atoms, 147 k-points, bands at 1 k-point): 31 s on 16 vCPUs (AMD EPYC).", "Our DFT code, r²SCAN single point with band energies (5 atoms, 147 k-points, bands at 4 k-points): 6 s on 4 vCPUs (AMD EPYC).", "Our DFT code, r²SCAN DFPT Γ-point phonons, permittivity and Born charges with their ground state (5 atoms, 400 k-points, further k-points of its own for the field's response): 21 s on 16 vCPUs (AMD EPYC).", "pydefect, finite-size charge corrections, 11 runs: 2 to 3 s each on 4 vCPUs (AMD EPYC), summing to 31 s.", "Our DFT code, r²SCAN single point, 4 runs (60 atoms, 1 k-point): from 30 s (charged cell) to 69 s (spin-polarised) on 4 vCPUs (Intel Xeon), summing to 3.3 min.", "Its runs, timed or not, include those on the perfect crystal, and any on an element, but not those behind its hull of competing phases."]}}